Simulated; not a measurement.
{"formula": "Ba2Pd6CuGe", "space_group": "C2/m", "property": "orbital make-up of the electronic states", "method": {"name": "r²SCAN, with Löwdin's projections of the states", "program": "our DFT code", "known_error": "In our tests on 61 crystals, our DFT code and VASP agreed within 0.05 eV on a centre and 1 point on a share nine times in ten, but another choice of orbitals often changes a share by 10 to 60% of itself, and typically moves a centre by 0.1 eV, or by 0.3 for an early metal's d and 0.7 for a metal's p."}, "notes": ["Our DFT code projects the states on free atoms' orbitals, made orthogonal by Löwdin's method, and our own script averages over energy, so counts and shares are approximate.", "A shell's centre is the mean energy of the middle 80% of its filled states, over all its element's atoms, and its marks are the means around their 10% and 90% points. Its count includes its share of the bonds, so a formally empty shell has one too.", "Energies are from the Fermi level, and states are counted down to −12 eV, or −17 for Ba 5p, Ge 4s and Ge 4p. A shell may have gaps between its marks, so its centre is a mean and needn't be a level. Weight in a distant band can pull a mark far out, and the centre too.", "Densities of states are of both spins, and are converged to about 5%, except beside narrow peaks and in dips. Those at the Fermi level are averaged over about 0.1 eV, so beside a steep edge they take in its tail.", "The rest of the states lies in shells that aren't named, such as most elements' outer s, or in no orbital, as between the atoms. Most metals' empty p shells aren't projected on, so their neighbours' counts and shares take in part of that weight.", "The empty d shell of Ba is projected on for the shares, and not for the counts.", "The d shell of Ba is wide enough to take in part of the neighbours' states, so its weight at the Fermi level can be too high.", "These states are calculated without spin–orbit coupling, which would split Ba 5p."], "structure": {"cell": {"a": 12.174, "b": 5.615, "c": 8.298, "beta": 131.16}, "sites": [["Ba", "4i", 0.2608, 0, 0.8077], ["Pd", "4i", 0.2493, 0, 0.3853], ["Pd", "8j", 0.0184, 0.2453, 0.2775], ["Cu", "2a", 0, 0, 0], ["Ge", "2d", 0, 0.5, 0.5]], "relaxed_in": "r²SCAN", "starting_structure": "a calculated one from the Alexandria database"}, "values": {"filled_shells": {"Ba 5p": {"electrons_per_atom": 6.0, "centre_eV": -13.28, "lower_mark_eV": -13.4, "upper_mark_eV": -12.7}, "Pd 4d": {"electrons_per_atom": 9.5, "centre_eV": -2.62, "lower_mark_eV": -4.2, "upper_mark_eV": -1.2}, "Cu 3d": {"electrons_per_atom": 9.8, "centre_eV": -2.34, "lower_mark_eV": -3.6, "upper_mark_eV": -1.3}, "Ge 4s": {"electrons_per_atom": 1.5, "centre_eV": -9.11, "lower_mark_eV": -9.7, "upper_mark_eV": -3.1}, "Ge 4p": {"electrons_per_atom": 2.8, "centre_eV": -3.42, "lower_mark_eV": -5.5, "upper_mark_eV": -0.7}}, "states_at_the_fermi_level_per_eV_per_atom": 0.33, "mean_states_per_eV_per_atom_in_ranges_from_the_fermi_level": {"−1.5 to 0 eV": 0.85, "−0.3 to 0 eV": 0.3, "0 to 0.3 eV": 0.34, "0 to 1.5 eV": 0.34}, "shares_at_the_fermi_level_percent": {"Pd 4d": 32, "Ge 4p": 18, "Ba 5d": 12, "Cu 3d": 3, "Ge 4s": 1, "the rest": 33}, "states_at_the_fermi_level_per_eV_per_atom_of_its_element": {"Ba 5d": 0.2, "Pd 4d": 0.17, "Cu 3d": 0.1, "Ge 4s": 0.037, "Ge 4p": 0.6}}, "ground_state": {"method": "r²SCAN", "program": "our DFT code", "energy_above_hull_meV_per_atom": 61, "magnetic_order": "none"}, "notes_on_the_results": {"notes": ["Within 1.5 eV of the Fermi level the density of states, per eV and atom and averaged over about 0.1 eV, is highest (2.61) at the lower end of that range. Within 1.5 eV of the Fermi level it is lowest (0.24) at −0.40 eV."]}, "run_times": {"this_property": ["Our DFT code, r²SCAN single point with density of states, 2 runs (10 atoms, 8×8×8 k-mesh, 14×14×14 k-mesh for the density of states): 74 s to 2.0 min each on 16 vCPUs.", "Of these, the runs added for the analysis of the shells (methods run: r²SCAN) used 20 vCPU-minutes.", "Of these, the runs added for the analysis of the Fermi level (methods run: r²SCAN) used 33 vCPU-minutes.", "A calculation may also rest on runs that weren't added for it."]}}